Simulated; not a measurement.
{"formula": "AlV4S8", "space_group": "F-43m", "property": "orbital make-up of the electronic states", "method": {"name": "r²SCAN, with Löwdin's projections of the states", "program": "our DFT code", "known_error": "In our tests on 61 crystals, our DFT code and VASP agreed within 0.05 eV on a centre and 1 point on a share nine times in ten, but another choice of orbitals often changes a share by 10 to 60% of itself, and typically moves a centre by 0.1 eV, or by 0.3 for an early metal's d and 0.7 for a metal's p."}, "notes": ["Our DFT code projects the states on free atoms' orbitals, made orthogonal by Löwdin's method, and our own script averages over energy, so counts and shares are approximate.", "A shell's centre is the mean energy of the middle 80% of its filled states, over all its element's atoms, and its marks are the means around their 10% and 90% points. Its count includes its share of the bonds, so a formally empty shell has one too.", "Energies are from the Fermi level, and states are counted down to −17 eV. A shell may have gaps between its marks, so its centre is a mean and needn't be a level. Weight in a distant band can pull a mark far out, and the centre too.", "Densities of states are of both spins, and are converged to about 5%, except beside narrow peaks and in dips. Those at the Fermi level are averaged over about 0.1 eV, so beside a steep edge they take in its tail.", "The rest of the states lies in shells that aren't named, such as most elements' outer s, or in no orbital, as between the atoms. Most metals' empty p shells aren't projected on, so their neighbours' counts and shares take in part of that weight.", "The remaining notes are on the crystal's structure and ground state.", "Without a U, r²SCAN can turn an insulating sulfide or selenide with moments into a metal, as r²SCAN did GaV₄S₈ in our tests, though most such metals had no gap in HSE06 either.", "r²SCAN can give a metal moments that are too large, or that the real one lacks, and can choose the wrong order."], "caution": "The crystal's structure or ground state is in some doubt; see the notes after the results.", "structure": {"cell": {"a": 9.699}, "sites": [["Al", "4a", 0, 0, 0], ["V", "16e", 0.3939, 0.3939, 0.3939], ["S", "16e", 0.1346, 0.1346, 0.1346], ["S", "16e", 0.6285, 0.6285, 0.6285]], "relaxed_in": "r²SCAN", "starting_structure": "a calculated one from the Materials Project"}, "values": {"filled_shells": {"Al 3p": {"electrons_per_atom": 1.6, "centre_eV": null, "lower_mark_eV": null, "upper_mark_eV": -2.8}, "V 3d": {"electrons_per_atom": 3.7, "centre_eV": -2.79, "lower_mark_eV": -6.5, "upper_mark_eV": -0.7}, "S 3p": {"electrons_per_atom": 4.6, "centre_eV": -3.95, "lower_mark_eV": -6.0, "upper_mark_eV": -2.1}}, "states_at_the_fermi_level_per_eV_per_atom": 0.22, "mean_states_per_eV_per_atom_in_ranges_from_the_fermi_level": {"−1.5 to 0 eV": 0.32, "−0.3 to 0 eV": 0.2, "0 to 0.3 eV": 0.21, "0 to 1.5 eV": 0.66}, "shares_at_the_fermi_level_percent": {"V 3d": 79, "S 3p": 14, "the rest": 6}, "states_at_the_fermi_level_per_eV_per_atom_of_its_element": {"Al 3p": 0.013, "V 3d": 0.57, "S 3p": 0.052}}, "ground_state": {"method": "r²SCAN", "program": "our DFT code", "energy_above_hull_meV_per_atom": 0, "magnetic_order": "ferromagnetic"}, "notes_on_the_results": {"notes": ["Part of Al 3p lies far down, among the s bands, which pull its lower mark down to −14.1 eV, and can pull its centre too, which comes out at −8.15 eV, so neither is given as a value.", "Within 1.5 eV of the Fermi level the density of states, per eV and atom and averaged over about 0.1 eV, is highest (1.42) at +0.45 eV. It stays above half of that from +0.33 to +0.53 eV. Within 1.5 eV of the Fermi level it is lowest (0.035) at −0.50 eV.", "The remaining notes are on the crystal's structure and ground state.", "The V ions lie on a symmetry axis and, by a rough count from the net moment, may have their d level partly filled, and no run started from a Jahn–Teller distortion that alternates from ion to ion. So r²SCAN could have missed a gap that needs such a distortion, or an order of the orbitals or charges."]}, "run_times": {"this_property": ["Our DFT code, r²SCAN single point with density of states (13 atoms, 7×7×7 k-mesh, 12×12×12 k-mesh for the density of states, spin-polarised): 20 s on 16 vCPUs (AMD EPYC)."]}}